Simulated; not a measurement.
{"formula": "C16H13ClO3", "space_group": "P-1", "property": "electric field gradients and quadrupole couplings", "method": {"name": "r²SCAN+rVV10", "program": "dft", "known_error": "In our tests on 74 crystals, 83 quadrupole couplings of various elements lay typically 10% from the measured ones, and within 25% four times in five, though small ones can be far off."}, "notes": ["The gradients are for atoms at rest. Vzz is the tensor's principal value of largest size. A coupling is the size of eQVzz/h, for the isotope's tabulated quadrupole moment Q (Stone, IAEA, INDC(NDS)-0833, 2021). A site's number counts its element's sites in the structure's order.", "Our tests had no ²H. Where water or a CH₃, NH₃ or NH₄ group turns, a measured coupling is an average, and can be far smaller.", "The remaining notes are on the crystal's structure and ground state.", "In a crystal of molecules, the gap in r²SCAN+rVV10 was typically 35 to 45% narrower than by G₀W₀ in our tests."], "caution": "Some of these results are doubtful; see the notes after them.", "values": {"sites": {"C1": {"Vzz_1e21_V_per_m2": -3.18, "asymmetry": 0.21}, "C2": {"Vzz_1e21_V_per_m2": 2.85, "asymmetry": 0.18}, "C3": {"Vzz_1e21_V_per_m2": 2.86, "asymmetry": 0.04}, "C4": {"Vzz_1e21_V_per_m2": 2.55, "asymmetry": 0.24}, "C5": {"Vzz_1e21_V_per_m2": 2.82, "asymmetry": 0.07}, "C6": {"Vzz_1e21_V_per_m2": 2.61, "asymmetry": 0.38}, "C7": {"Vzz_1e21_V_per_m2": 2.15, "asymmetry": 0.17}, "C8": {"Vzz_1e21_V_per_m2": 2.3, "asymmetry": 0.22}, "C9": {"Vzz_1e21_V_per_m2": -0.65, "asymmetry": 0.97}, "C10": {"Vzz_1e21_V_per_m2": -3.58, "asymmetry": 0.79}, "C11": {"Vzz_1e21_V_per_m2": 2.57, "asymmetry": 0.24}, "C12": {"Vzz_1e21_V_per_m2": 4.54, "asymmetry": 0.11}, "C13": {"Vzz_1e21_V_per_m2": 4.4, "asymmetry": 0.22}, "C14": {"Vzz_1e21_V_per_m2": 1.56, "asymmetry": 0.1}, "C15": {"Vzz_1e21_V_per_m2": -3.4, "asymmetry": 0.18}, "C16": {"Vzz_1e21_V_per_m2": 4.87, "asymmetry": 0.19}, "H1": {"Vzz_1e21_V_per_m2": 2.88, "asymmetry": 0.06, "isotope": "2H", "quadrupole_coupling_size_MHz": 0.199, "highest_NQR_line_MHz": 0.152}, "H2": {"Vzz_1e21_V_per_m2": 2.68, "asymmetry": 0.03, "isotope": "2H", "quadrupole_coupling_size_MHz": 0.185, "highest_NQR_line_MHz": 0.141}, "H3": {"Vzz_1e21_V_per_m2": 2.89, "asymmetry": 0.06, "isotope": "2H", "quadrupole_coupling_size_MHz": 0.2, "highest_NQR_line_MHz": 0.153}, "H4": {"Vzz_1e21_V_per_m2": 2.69, "asymmetry": 0.08, "isotope": "2H", "quadrupole_coupling_size_MHz": 0.186, "highest_NQR_line_MHz": 0.143}, "H5": {"Vzz_1e21_V_per_m2": 2.84, "asymmetry": 0.06, "isotope": "2H", "quadrupole_coupling_size_MHz": 0.196, "highest_NQR_line_MHz": 0.15}, "H6": {"Vzz_1e21_V_per_m2": 2.74, "asymmetry": 0.05, "isotope": "2H", "quadrupole_coupling_size_MHz": 0.19, "highest_NQR_line_MHz": 0.145}, "H7": {"Vzz_1e21_V_per_m2": 2.92, "asymmetry": 0.07, "isotope": "2H", "quadrupole_coupling_size_MHz": 0.202, "highest_NQR_line_MHz": 0.155}, "H8": {"Vzz_1e21_V_per_m2": 2.87, "asymmetry": 0.06, "isotope": "2H", "quadrupole_coupling_size_MHz": 0.198, "highest_NQR_line_MHz": 0.152}, "H9": {"Vzz_1e21_V_per_m2": 2.82, "asymmetry": 0.06, "isotope": "2H", "quadrupole_coupling_size_MHz": 0.195, "highest_NQR_line_MHz": 0.15}, "H10": {"Vzz_1e21_V_per_m2": 2.61, "asymmetry": 0.08, "isotope": "2H", "quadrupole_coupling_size_MHz": 0.181, "highest_NQR_line_MHz": 0.139}, "H11": {"Vzz_1e21_V_per_m2": 2.89, "asymmetry": 0.06, "isotope": "2H", "quadrupole_coupling_size_MHz": 0.2, "highest_NQR_line_MHz": 0.153}, "H12": {"Vzz_1e21_V_per_m2": 2.78, "asymmetry": 0.08, "isotope": "2H", "quadrupole_coupling_size_MHz": 0.192, "highest_NQR_line_MHz": 0.148}, "H13": {"Vzz_1e21_V_per_m2": 2.52, "asymmetry": 0.07, "isotope": "2H", "quadrupole_coupling_size_MHz": 0.174, "highest_NQR_line_MHz": 0.134}, "O1": {"Vzz_1e21_V_per_m2": 17.4, "asymmetry": 0.74, "isotope": "17O", "quadrupole_coupling_size_MHz": 10.8, "highest_NQR_line_MHz": 2.97}, "O2": {"Vzz_1e21_V_per_m2": -17.1, "asymmetry": 0.18, "isotope": "17O", "quadrupole_coupling_size_MHz": 10.6, "highest_NQR_line_MHz": 3.16}, "O3": {"Vzz_1e21_V_per_m2": 16.7, "asymmetry": 0.92, "isotope": "17O", "quadrupole_coupling_size_MHz": 10.4, "highest_NQR_line_MHz": 2.77}, "Cl": {"Vzz_1e21_V_per_m2": 34.7, "asymmetry": 0.13, "Vzz_axis": "towards a neighbouring C", "isotope": "35Cl", "quadrupole_coupling_size_MHz": 68.5, "highest_NQR_line_MHz": 34.4}}}, "structure": {"cell": {"a": 4.834, "b": 11.798, "c": 11.91, "alpha": 108.39, "beta": 95.71, "gamma": 91.3}, "sites": [["C", "2i", 0.0054, 0.4226, 0.3207], ["C", "2i", 0.0033, 0.7026, 0.7092], ["C", "2i", 0.0408, 0.9082, 0.1023], ["C", "2i", 0.0469, 0.9164, 0.3387], ["C", "2i", 0.1385, 0.1626, 0.7493], ["C", "2i", 0.1443, 0.1669, 0.8678], ["C", "2i", 0.1903, 0.5246, 0.7365], ["C", "2i", 0.2006, 0.7737, 0.7958], ["C", "2i", 0.2055, 0.3723, 0.0159], ["C", "2i", 0.2236, 0.9929, 0.307], ["C", "2i", 0.2247, 0.9891, 0.1894], ["C", "2i", 0.2396, 0.6084, 0.4336], ["C", "2i", 0.34, 0.2555, 0.9612], ["C", "2i", 0.3901, 0.5964, 0.8261], ["C", "2i", 0.392, 0.7214, 0.8572], ["C", "2i", 0.3981, 0.4586, 0.1143], ["H", "2i", 0.0393, 0.9044, 0.0102], ["H", "2i", 0.019, 0.3543, 0.0544], ["H", "2i", 0.0502, 0.9199, 0.4307], ["H", "2i", 0.0506, 0.6496, 0.4671], ["H", "2i", 0.1522, 0.2573, 0.336], ["H", "2i", 0.1367, 0.4129, 0.9482], ["H", "2i", 0.1941, 0.4286, 0.7164], ["H", "2i", 0.2019, 0.8702, 0.8196], ["H", "2i", 0.2836, 0.2206, 0.7255], ["H", "2i", 0.2829, 0.6323, 0.3552], ["H", "2i", 0.3626, 0.0494, 0.1658], ["H", "2i", 0.4133, 0.6378, 0.5034], ["H", "2i", 0.5261, 0.2735, 0.9226], ["O", "2i", 0.2122, 0.4819, 0.4058], ["O", "2i", 0.3728, 0.5669, 0.1445], ["O", "2i", 0.4296, 0.204, 0.0532], ["Cl", "2i", 0.4423, 0.0991, 0.4173]], "relaxed_in": "r²SCAN+rVV10", "starting_structure": "a measured one from the Crystallography Open Database"}, "ground_state": {"method": "r²SCAN+rVV10", "program": "dft", "energy_above_hull_meV_per_atom": 232, "magnetic_order": "none"}, "notes_on_the_results": {"notes": ["By Löwdin's projections, Cl's p orbital along the axis of Vzz holds 1.28 electrons, and the two across it 1.94 each on average. These counts move charge from anions to cations, so they compare only between sites with like neighbours, and to about 0.03 electron. In our tests such counts followed large changes of a gradient, but not always those of about 10%.", "Where the asymmetry is near 1, Vzz's sign and axis say little.", "The remaining notes are on the crystal's structure and ground state.", "Its volume ends 8% smaller than in the measured structure from which it began. The calculation leaves out thermal and zero-point expansion."]}, "run_times": {"this_property": ["r²SCAN+rVV10 single point with electric field gradients (66 atoms, 72 k-points): 19 s on 16 vCPUs (AMD EPYC).", "r²SCAN+rVV10 single point (66 atoms, 72 k-points): 87 s on 16 vCPUs (Intel Xeon).", "Together these used 28 vCPU-minutes."]}}